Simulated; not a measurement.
{"formula": "SrCaMg", "space_group": "P4/nmm", "property": "optical response and colour of a metal", "method": {"name": "r²SCAN", "program": "dft", "known_error": "In our tests on 21 metals, its reflectance near 633 nm missed the measured one by 4 percentage points in the median, but by 19 to 28 in copper, TiN and AuAl₂, and in an earlier test by 38 in VN."}, "notes": ["The spectrum is that of independent particles, without local fields or spin–orbit coupling. The free electrons' damping isn't calculated, but taken as 0.1 eV. The transitions between bands are smeared by 0.1 eV, and their lifetimes, which would smooth peaks and dips, are left out.", "A reflectance is a flat surface's at normal incidence, and the colour is that of its mirror reflection in daylight. They and ε are means over polarisations. The film is free-standing and has that mean ε, and the sunlight is AM1.5G. The sphere is far smaller than the wavelength, and a value for a range is a mean over photon energy.", "The lowest plasmon is taken as the first energy at which ε₁ rises through zero with an ε₂ under 2, or under 5 if that zero is sharp. The strongest peak of energy loss can lie far higher. Over 8 eV ε₁ often grazes zero, so the plasmon can be many eV wide, and another zero could have counted. Its energy hasn't been tested against measurement."], "caution": "The crystal's structure or ground state is in some doubt; see the notes after the results.", "structure": {"origin_choice": 2, "cell": {"a": 5.159, "c": 9.34}, "sites": [["Sr", "2c", 0.25, 0.25, 0.3557], ["Ca", "2a", 0.75, 0.25, 0], ["Mg", "2c", 0.25, 0.25, 0.751]], "relaxed_in": "r²SCAN", "starting_structure": "a calculated one from the Alexandria database"}, "values": {"unscreened_plasma_energy_of_free_electrons_eV": 3.57, "least_unscreened_plasma_energy_over_polarisations_eV": 2.69, "polarisation_of_plasmon_and_onset": "across c", "lowest_plasmon_eV": 8.66, "interband_onset_eV": null, "reflectance_percent": {"450 nm": 70, "550 nm": 80, "633 nm": 80, "650 nm": 79}, "permittivity_at_633_nm": {"ε1": -10, "ε2": 4.6}, "interband_ε2": {"0.5 eV": 81, "0.75 eV": 36, "1 eV": 20, "1.25 eV": 13, "1.5 eV": 9.5, "2 eV": 4.0, "3 eV": 1.4, "5 eV": 2.6}, "plasmonic_quality_−ε1/ε2_at_633_nm": 2.3, "colour_CIELAB": {"L*": 91, "a*": -3, "b*": 7, "C*": 7}, "sunlight_absorbed_by_an_opaque_piece_percent": 23, "daylight_through_a_10_nm_film_percent": 63, "width_of_hyperbolic_range_eV": 0.0, "absorption_of_a_small_sphere_in_water_um2_per_um3": {"400 to 700 nm": 83, "700 to 1350 nm": 5.3}, "mean_interband_ε2_from_800_to_2500_nm": 27}, "ground_state": {"method": "r²SCAN", "program": "dft", "energy_above_hull_meV_per_atom": 82, "magnetic_order": "none"}, "notes_on_the_results": {"notes": ["The free electrons' plasma energy is 3.57 eV (3.9 across c and 2.7 along c). The plasmon is given for light polarised across c, where the crystal conducts best. With the transitions between bands, the lowest plasmon lies at 8.66 eV, where that polarisation's ε₁ rises through zero and ε₂, with the free electrons' part, is 0.22. By axis, the lowest plasmons are: none under 8 eV across c and 4.19 eV along c.", "Up to 8 eV, the mean ε₂ of the transitions between bands has local peaks of 2.5 at 3.9 eV and 2.9 at 4.9 eV. For light polarised across c, the ε₂ of the transitions between bands is already over 1 at 0.3 eV, the lowest energy that is looked at, so no onset is given. A clear window, in which it stays under 1 just above the plasmon, is looked for only where the plasmon lies under 5 eV.", "At 633 nm, depending on the polarisation, it reflects 77% across c and 85% along c, a contrast of 8 points.", "Between 0.5 and 5 eV, a small sphere of it in water absorbs with its most prominent peak at 2.87 eV, where its cross-section for each volume is 188 μm² per μm³ and ε is −3.6 + 1.1i for the polarisation that absorbs most. The sphere's plasmon needs ε₁ near −3.5 and a small ε₂.", "From 4.20 eV to 4.88 eV, ε₁ is negative for one polarisation and positive for another. But to count as hyperbolic it has to be larger in size than ε₂ in both, and no such range is 0.05 eV wide. Within that stretch it comes nearest at 4.52 eV, where ε is −0.83 + 2.4i across c and 0.99 + 2.0i along c.", "The remaining notes are on the crystal's structure and ground state.", "Another structure of this formula, one from Alexandria in space group I4mm, lies 41 meV per atom below the crystal."]}, "run_times": {"this_property": ["r²SCAN single point with independent-particle optics (6 atoms, 294 k-points, 147-point k-mesh for the optics, 117 bands, k·p interpolation between the k-points): 80 s on 4 vCPUs (Intel Xeon)."]}}